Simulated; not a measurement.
{"formula": "K3TbSi2O7", "space_group": "P6_3/mcm", "property": "elastic stiffness", "method": {"name": "r²SCAN, from the stresses under strains of about 1% with the atoms relaxed, at 0 K", "program": "our DFT code", "known_error": "In our tests of r²SCAN on semiconductors and insulators without moments, the bulk modulus was typically 6% from the measured one (167 crystals), and the shear modulus 4%, mostly too high (57)."}, "notes": ["The constants are the independent ones, in Voigt's notation, with x along a and y in the plane of a and b.", "The first three moduli are a polycrystal's, as Hill's means of Reuss's and Voigt's bounds, and they give the sound speeds and the Debye temperature. The hydrostatic bulk modulus is a single crystal's, in the limit of zero pressure. The minimum conductivity is Cahill's estimate of what vibrations alone would carry in the same solid fully disordered, at high temperature, and isn't the crystal's.", "An elastically stable crystal can still have unstable vibrations.", "With 4f held in the core, any softening from those electrons' order or their response to a strain is left out. In our tests on 19 such crystals of trivalent lanthanides, eight of them elements, the bulk modulus was typically 4% from the measured one.", "The remaining notes are on the crystal's structure and ground state.", "Tb is calculated as trivalent, with its 4f electrons held in the core, so their moment and levels are left out. Its PAW file is pslibrary's, regenerated with an added f projector that was set by agreement with VASP.", "Tb's filled 4f level can really lie above the anions' bands, and narrow the gap greatly.", "The gap in r²SCAN is usually too narrow, unless a real 4f level lies inside it."], "caution": "The crystal's structure or ground state is in some doubt; see the notes after the results.", "structure": {"cell": {"a": 9.889, "c": 14.387}, "sites": [["K", "2b", 0, 0, 0], ["K", "4c", "1/3", "2/3", 0.25], ["K", "12k", 0.3316, 0, 0.0899], ["Tb", "2a", 0, 0, 0.25], ["Tb", "4d", "1/3", "2/3", 0], ["Si", "12k", 0.3414, 0, 0.643], ["O", "6g", 0.5934, 0, 0.25], ["O", "12k", 0.1776, 0, 0.6471], ["O", "24l", 0.1549, 0.4767, 0.5922]], "relaxed_in": "r²SCAN", "starting_structure": "a measured one from the Crystallography Open Database"}, "values": {"bulk_modulus_GPa": 96.0, "shear_modulus_GPa": 49.6, "young_modulus_GPa": 127, "poisson_ratio": 0.28, "elastically_stable": true, "elastic_constants_GPa": {"C11": 162, "C12": 66.9, "C13": 58.2, "C33": 173, "C44": 48.2}, "density_g_per_cm3": 3.63, "hydrostatic_bulk_modulus_GPa": 96.0, "bulk_modulus_bounds_GPa": [96.0, 96.0], "shear_modulus_bounds_GPa": [49.5, 49.8], "universal_anisotropy_index": 0.03, "bulk_over_shear_modulus": 1.94, "young_moduli_along_x_y_z_GPa": [127, 127, 144], "linear_compressibilities_along_x_y_z_per_TPa": [3.5, 3.5, 3.42], "longitudinal_sound_speed_km_per_s": 6.68, "transverse_sound_speed_km_per_s": 3.69, "mean_sound_speed_km_per_s": 4.12, "debye_temperature_K": 490, "minimum_lattice_thermal_conductivity_W_per_m_K": 1.3}, "ground_state": {"method": "r²SCAN", "program": "our DFT code", "energy_above_hull_meV_per_atom": 0, "magnetic_order_without_4f_moments": "none"}, "notes_on_the_results": {"notes": ["The remaining notes are on the crystal's structure and ground state.", "Learned potentials relaxed some other structures of this formula and put them higher, and DFT didn't calculate them, so one may still be lower."]}, "run_times": {"this_property": ["Our DFT code, r²SCAN relaxation in a fixed cell for the elastic constants, 5 runs (78 atoms, 18 k-points): from 31 s to 95 s (both of those: 5 steps) on 16 vCPUs, summing to 4.8 min."]}}